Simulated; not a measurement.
{"formula": "TiFe2Pt3", "space_group": "Pmmm", "property": "optical response and colour of a metal", "method": {"name": "r²SCAN", "program": "dft", "known_error": "In our tests on 21 metals, its reflectance near 633 nm missed the measured one by 4 percentage points in the median, but by 19 to 28 in copper, TiN and AuAl₂, and in an earlier test by 38 in VN."}, "notes": ["The spectrum is that of independent particles, without local fields or spin–orbit coupling. The free electrons' damping isn't calculated, but taken as 0.1 eV. The transitions between bands are smeared by 0.1 eV, and their lifetimes, which would smooth peaks and dips, are left out.", "A reflectance is a flat surface's at normal incidence, and the colour is that of its mirror reflection in daylight. They and ε are means over polarisations. The film is free-standing and has that mean ε, and the sunlight is AM1.5G. The sphere is far smaller than the wavelength, and a value for a range is a mean over photon energy.", "These are the figures of the magnetic order that is given, and can change much with that order. The plasma energy and colour can be far off if the moments are false.", "The lowest plasmon is taken as the first energy at which ε₁ rises through zero with an ε₂ under 2, or under 5 if that zero is sharp. The strongest peak of energy loss can lie far higher. Over 8 eV ε₁ often grazes zero, so the plasmon can be many eV wide, and another zero could have counted. Its energy hasn't been tested against measurement.", "The remaining notes are on the crystal's structure and ground state.", "r²SCAN puts the magnetic metals Cr, Fe and Co too low in energy beside many of their compounds, so one that has been made can seem unstable, most of all where that element is among its competing phases.", "r²SCAN can give a metal moments that are too large, or that the real one lacks, and can choose the wrong order."], "values": {"unscreened_plasma_energy_of_free_electrons_eV": 5.14, "least_unscreened_plasma_energy_over_polarisations_eV": 3.75, "polarisation_of_plasmon_and_onset": "along a", "lowest_plasmon_eV": 22.88, "interband_onset_eV": null, "reflectance_percent": {"450 nm": 58, "550 nm": 60, "633 nm": 59, "650 nm": 59}, "permittivity_at_633_nm": {"ε1": 4.0, "ε2": 33}, "interband_ε2": {"0.5 eV": 48, "0.75 eV": 35, "1 eV": 24, "1.25 eV": 26, "1.5 eV": 29, "2 eV": 32, "3 eV": 18, "5 eV": 8.7}, "colour_CIELAB": {"L*": 82, "a*": -1, "b*": 2, "C*": 2}, "sunlight_absorbed_by_an_opaque_piece_percent": 39, "daylight_through_a_10_nm_film_percent": 14, "width_of_hyperbolic_range_eV": 0.0, "absorption_of_a_small_sphere_in_water_um2_per_um3": {"400 to 700 nm": 11, "700 to 1350 nm": 4.6}, "mean_interband_ε2_from_800_to_2500_nm": 31}, "structure": {"cell": {"a": 2.772, "b": 3.773, "c": 8.224}, "sites": [["Ti", "1a", 0, 0, 0], ["Fe", "2q", 0, 0, 0.3442], ["Pt", "1h", 0.5, 0.5, 0.5], ["Pt", "2t", 0.5, 0.5, 0.1704]], "relaxed_in": "r²SCAN", "starting_structure": "a calculated one from the Alexandria database"}, "ground_state": {"method": "r²SCAN", "program": "dft", "energy_above_hull_meV_per_atom": 30, "magnetic_order": "ferrimagnetic"}, "notes_on_the_results": {"notes": ["The free electrons' plasma energy is 5.14 eV (5.8 along a, 5.6 along b and 3.7 along c). The plasmon is given for light polarised along a, where the crystal conducts best. That polarisation's ε₁ first rises through zero at 1.03 eV, but with an ε₂ of 23 that is too damped to count as a plasmon. The lowest zero that is sharp, or has little loss, is the plasmon at 22.88 eV.", "Up to 8 eV, the mean ε₂ of the transitions between bands has a local peak of 32 at 2.0 eV. For light polarised along a, the ε₂ of the transitions between bands is already over 1 at 0.3 eV, the lowest energy that is looked at, so no onset is given. A clear window, in which it stays under 1 just above the plasmon, is looked for only where the plasmon lies under 5 eV.", "At 633 nm, depending on the polarisation, it reflects 61% along a, 55% along b and 62% along c, a contrast of 7 points.", "The absorption of a small sphere of it in water has no strong, clear peak between 0.5 and 5 eV, but rises to 62 μm² per μm³ by 5 eV. The sphere's plasmon needs ε₁ near −3.5 and a small ε₂.", "From 2.96 eV to 3.59 eV, ε₁ is negative for one polarisation and positive for another, and that is the widest of several such stretches. But to count as hyperbolic it has to be larger in size than ε₂ in both, and no such range is 0.05 eV wide. Within that stretch it comes nearest at 3.16 eV, where ε is −5.9 + 18i along a, 0.94 + 16i along b and −6.1 + 20i along c."]}, "run_times": {"this_property": ["r²SCAN single point with independent-particle optics (6 atoms, 990 k-points, 495-point k-mesh for the optics, 113 bands, k·p interpolation between the k-points, spin-polarised): 80 s on 4 vCPUs (AMD EPYC)."]}}